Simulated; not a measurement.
{"series": "Rh on La's site in different crystals", "what_changes": "the host, in order of its band gap", "about": "These values are gathered from the members' own records, and the series may have further members that aren't given here. A pair of members is compared in the methods that have both. The methods disagree on it if two put it in opposite orders, each by more than any stated margin, and it's otherwise too close to tell if one is within that margin. Signs are counted likewise. A percentage is null where the mean size is within the margin. Agreement between methods doesn't show that they're right.", "quantities": [{"quantity": "the donor level, at which it stops being positive, in eV below the conduction-band bottom", "methods_and_checks": ["Each member is one guest atom in a supercell at one k-point, corrected for the cell's size, and usually by a larger cell in r²SCAN, which in narrow gaps has four. With VASP its structures were searched for in PBEsol and relaxed in r²SCAN, with rVV10 where that is named. The hybrids HSE06 and DD-RSH-CAM, in our DFT code, start mainly from those and from each other's, and r²SCAN's levels are set against HSE06's band edges, so the three aren't independent. Spin–orbit coupling is left out. Where an element has several sites, members may be on different ones. A value that isn't settled is left out, and the members' own records have further doubts. On 104 measured levels r²SCAN was 14% of the gap off on average, which passed our mark. It missed on 3d metals on a site and in Ge. On 105 measured levels HSE06 was 13% of the gap off on average, which passed our mark. It missed on 3d metals on a site, on interstitials and in Ge. On 98 measured levels DD-RSH-CAM was 16% of the gap off on average, which passed our mark. It missed on 3d metals on a site, on interstitials, in Ge, on single acceptors, on interstitial hydrogen and on 3d metals. The tests of the method as it's run here weren't blind: the calculation, and our rules for which values count, were refined after results on those cases had been seen, though nothing was fitted to them. In earlier blind tests against measurement, all three passed our mark on hydrogen and missed it on single donors, and r²SCAN passed it on 3d metals and missed it on single acceptors. A level in the gap is never negative, so the tally of signs says nothing here."], "members": [{"member": "La2O3 (Ia-3)", "r²SCAN": 2.86, "HSE06": 3.06, "DD-RSH-CAM": 3.69}, {"member": "La2O3 (P-3m1)", "note": "It is (+2/0) in r²SCAN and HSE06. At a charge of +6 and +5 the larger supercell gave no usable energy for its lowest state.", "r²SCAN": 3.71, "HSE06": 3.85, "DD-RSH-CAM": 4.35}, {"member": "LaAlO3 (R-3c)", "note": "It is (+2/0) in each method.", "r²SCAN": 4.38, "HSE06": 4.69, "DD-RSH-CAM": 5.04}], "agreement": {"margin": 0.05, "all methods": {"on_each_member's_sign": {"agree": 3, "disagree": 0}, "on_each_pair's_order": {"agree": 3, "disagree": 0}}, "HSE06 against r²SCAN": {"on_each_member's_sign": {"agree": 3, "disagree": 0}, "on_each_pair's_order": {"agree": 3, "disagree": 0}, "mean_difference": 0.217, "mean_absolute_difference_as_percent_of_the_mean_size": 5.9, "mean_absolute_difference_in_changes_between_members_as_percent_of_their_mean_size": 11.2}, "DD-RSH-CAM against r²SCAN": {"on_each_member's_sign": {"agree": 3, "disagree": 0}, "on_each_pair's_order": {"agree": 3, "disagree": 0}, "mean_difference": 0.71, "mean_absolute_difference_as_percent_of_the_mean_size": 19.5, "mean_absolute_difference_in_changes_between_members_as_percent_of_their_mean_size": 12.5}}}, {"quantity": "the acceptor level, at which it turns negative, in eV above the valence-band top", "methods_and_checks": ["Each member is one guest atom in a supercell at one k-point, corrected for the cell's size, and usually by a larger cell in r²SCAN, which in narrow gaps has four. With VASP its structures were searched for in PBEsol and relaxed in r²SCAN, with rVV10 where that is named. The hybrids HSE06 and DD-RSH-CAM, in our DFT code, start mainly from those and from each other's, and r²SCAN's levels are set against HSE06's band edges, so the three aren't independent. Spin–orbit coupling is left out. Where an element has several sites, members may be on different ones. A value that isn't settled is left out, and the members' own records have further doubts. On 104 measured levels r²SCAN was 14% of the gap off on average, which passed our mark. It missed on 3d metals on a site and in Ge. On 105 measured levels HSE06 was 13% of the gap off on average, which passed our mark. It missed on 3d metals on a site, on interstitials and in Ge. On 98 measured levels DD-RSH-CAM was 16% of the gap off on average, which passed our mark. It missed on 3d metals on a site, on interstitials, in Ge, on single acceptors, on interstitial hydrogen and on 3d metals. The tests of the method as it's run here weren't blind: the calculation, and our rules for which values count, were refined after results on those cases had been seen, though nothing was fitted to them. In earlier blind tests against measurement, all three passed our mark on hydrogen and missed it on single donors, and r²SCAN passed it on 3d metals and missed it on single acceptors. A level in the gap is never negative, so the tally of signs says nothing here."], "members": [{"member": "La2O3 (Ia-3)", "r²SCAN": 3.17, "HSE06": 2.98, "DD-RSH-CAM": 3.43}, {"member": "La2O3 (P-3m1)", "note": "At a charge of +6 and +5 the larger supercell gave no usable energy for its lowest state.", "r²SCAN": 2.33, "HSE06": 2.17, "DD-RSH-CAM": 2.77}, {"member": "LaAlO3 (R-3c)", "r²SCAN": 2.65, "HSE06": 2.57, "DD-RSH-CAM": 3.16}], "agreement": {"margin": 0.05, "all methods": {"on_each_member's_sign": {"agree": 3, "disagree": 0}, "on_each_pair's_order": {"agree": 3, "disagree": 0}}, "HSE06 against r²SCAN": {"on_each_member's_sign": {"agree": 3, "disagree": 0}, "on_each_pair's_order": {"agree": 3, "disagree": 0}, "mean_difference": -0.143, "mean_absolute_difference_as_percent_of_the_mean_size": 5.3, "mean_absolute_difference_in_changes_between_members_as_percent_of_their_mean_size": 13.1}, "DD-RSH-CAM against r²SCAN": {"on_each_member's_sign": {"agree": 3, "disagree": 0}, "on_each_pair's_order": {"agree": 3, "disagree": 0}, "mean_difference": 0.403, "mean_absolute_difference_as_percent_of_the_mean_size": 14.8, "mean_absolute_difference_in_changes_between_members_as_percent_of_their_mean_size": 29.8}}}, {"quantity": "formation energy from the elements at 0 K, with the Fermi level in mid-gap, in eV", "methods_and_checks": ["The guest comes from its element at 0 K, and any atom that it replaces returns to its own, so no compound limits their chemical potentials. The Fermi level is in the middle of HSE06's gap, and each method has its own lowest charge there. The elements have r²SCAN's structures and magnetic orders in each method, but for weak moments and moves worth under 0.05 eV, and any change that r²SCAN found in a larger supercell is added in each. Unless it's noted otherwise, the r²SCAN and rev-vdW-DF2 values are VASP's, shifted by our DFT code's difference from it on single points in r²SCAN. The HSE06 value comes from the same code and supercells as its levels, with no dispersion forces. The rev-vdW-DF2 value comes from single points in VASP on r²SCAN's structures and spins, at each charge within 0.5 eV of the lowest in r²SCAN. HSE06's and rev-vdW-DF2's formation energies haven't been checked against measurements."], "members": [{"member": "La2O3 (Ia-3)", "note": "HSE06's value rests on elemental La and Rh, and a hybrid is poorly suited to a metal with partly filled d bands.", "r²SCAN": 8.79, "HSE06": 8.51, "rev-vdW-DF2": 8.73}, {"member": "La2O3 (P-3m1)", "note": "At a charge of +6 and +5 the larger supercell gave no usable energy for its lowest state.", "r²SCAN": 8.24, "rev-vdW-DF2": 8.17}, {"member": "LaAlO3 (R-3c)", "note": "HSE06's value rests on elemental La and Rh, and a hybrid is poorly suited to a metal with partly filled d bands.", "r²SCAN": 9.92, "HSE06": 9.12, "rev-vdW-DF2": 9.87}], "agreement": {"margin": 0.1, "all methods": {"on_each_member's_sign": {"agree": 3, "disagree": 0}, "on_each_pair's_order": {"agree": 3, "disagree": 0}}, "rev-vdW-DF2 against r²SCAN": {"on_each_member's_sign": {"agree": 3, "disagree": 0}, "on_each_pair's_order": {"agree": 3, "disagree": 0}, "mean_difference": -0.06, "mean_absolute_difference_as_percent_of_the_mean_size": 0.7, "mean_absolute_difference_in_changes_between_members_as_percent_of_their_mean_size": 1.2}, "HSE06 against r²SCAN": {"on_each_member's_sign": {"agree": 2, "disagree": 0}, "on_each_pair's_order": {"agree": 1, "disagree": 0}, "mean_difference": -0.54, "mean_absolute_difference_as_percent_of_the_mean_size": 5.8, "mean_absolute_difference_in_changes_between_members_as_percent_of_their_mean_size": 46.0}}}]}